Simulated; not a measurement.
{"formula": "ZnGaAlS4", "space_group": "I-4", "property": "electronic permittivity and Born charges", "method": {"name": "HSE06 perturbation theory, with the ions held, on the structure from r²SCAN", "program": "dft", "known_error": "In our tests of HSE06 on 19 crystals without moments, the electronic permittivity was typically 2% from the measured one, and at worst 35% too low."}, "notes": ["The indices and the reflectance, at normal incidence, hold well below the gap and above the vibrations, and the polarisability is by Clausius and Mossotti's relation. A single permittivity is a mean over directions, and the single index and the reflectance follow from the mean electronic permittivity. The principal indices are listed lowest first, and the birefringence is their spread.", "Tensors have x along a and y in the plane of a and b, and a Born tensor is that of the atom at its site's listed position, with a row for each direction of the field.", "The structure's stability wasn't tested in HSE06.", "The remaining notes are on the crystal's structure and ground state.", "The gap in r²SCAN is typically 20 to 30% too narrow, by our tests."], "caution": "Some of these results are doubtful; see the notes after them.", "structure": {"cell": {"a": 5.311, "c": 10.383}, "sites": [["Zn", "2a", 0, 0, 0], ["Ga", "2c", 0, 0.5, 0.25], ["Al", "2b", 0, 0, 0.5], ["S", "8g", 0.2406, 0.2466, 0.6284]], "relaxed_in": "r²SCAN", "starting_structure": "a calculated one from the Materials Project"}, "values": {"electronic_permittivity": 4.93, "refractive_index": 2.22, "principal_refractive_indices": [2.212, 2.212, 2.235], "birefringence": 0.023, "reflectance_below_the_gap": 0.144, "electronic_polarisability_Å3_per_formula_unit": 19.8, "electronic_permittivity_tensor": [[4.89, 0, 0], [0, 4.89, 0], [0, 0, 5.0]], "born_charges_e": [{"site": "Zn", "mean": 2.01, "tensor": [[2.13, -0.29, 0], [0.29, 2.13, 0], [0, 0, 1.78]]}, {"site": "Ga", "mean": 2.65, "tensor": [[2.4, -0.02, 0], [0.02, 2.4, 0], [0, 0, 3.14]]}, {"site": "Al", "mean": 2.57, "tensor": [[2.65, 0.53, 0], [-0.53, 2.65, 0], [0, 0, 2.42]]}, {"site": "S", "mean": -1.81, "tensor": [[-1.88, -0.39, -0.54], [-0.28, -1.71, 0.32], [-0.43, 0.28, -1.84]]}]}, "ground_state": {"method": "r²SCAN", "program": "dft", "energy_above_hull_meV_per_atom": 3, "magnetic_order": "none"}, "notes_on_the_results": {"notes": ["Those differ slightly, which adds to the error of any difference between the runs, and can by itself fail a check.", "The field's first k-mesh was too coarse, so HSE06's response is from a finer one."]}, "run_times": {"this_property": ["HSE06 single point (7 atoms, 16 k-points): 6 s on 16 vCPUs (AMD EPYC).", "HSE06 DFPT permittivity and Born charges with their ground state (7 atoms, 16 k-points): 98 s on 16 vCPUs (AMD EPYC).", "HSE06 DFPT permittivity and Born charges with their ground state (7 atoms, 75 k-points, further k-points of its own for the field's response): 59 s on 16 vCPUs (AMD EPYC).", "Together these used 43 vCPU-minutes."]}}